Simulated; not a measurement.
{"formula": "NaCl", "space_group": "Fm-3m", "property": "the optical frequencies, with the atoms that move in each", "method": {"name": "lattice dynamics at Γ, starting from the crystal as relaxed in PBE0", "program": "our DFT code", "run_in": "PBE0", "as_run": ["Our DFT code calculated the vibrations at Γ by perturbation theory in PBE0, for the relaxed crystal."], "in_general": "The harmonic frequencies at the zone centre of the primitive cell are calculated in the ground state's own method and magnetic order, for a metal or an insulator. They leave out the longitudinal shift, anharmonicity and the rest of the zone, so they can't show that a crystal is stable. Against 15 or more crystals' measurements, r²SCAN's and HSE06's highest frequency was typically 2 or 3% off, more if soft. Our DFT code gives the force constants, or VASP the forces on displaced atoms, from which our own scripts take them. The scripts impose the crystal's symmetry and the acoustic sum rule, and find the modes."}, "notes": ["Our DFT code calculated the vibrations at Γ by perturbation theory in PBE0, for the relaxed crystal."], "structure": {"cell": {"a": 5.649}, "sites": [["Na", "4a", 0, 0, 0], ["Cl", "4b", 0.5, 0.5, 0.5]], "relaxed_in": "PBE0", "starting_structure": "a measured one from the Crystallography Open Database"}, "values": {"lowest_optical_vibration_at_Γ_in_cm⁻¹": 158, "highest_vibration_at_Γ_without_the_longitudinal_shift_in_cm⁻¹": 158}, "notes_on_the_results": {"notes": ["Optical vibrations at Γ in cm⁻¹: 158 (×3). Its kinetic energy is 61% Na and 39% Cl. In a polar crystal these are the transverse frequencies.", "Each element's frequency in cm⁻¹, if one of its atoms moved in every primitive cell, all in step, with the other atoms held, as a root mean square over sites and directions: Na 123 and Cl 99. That leaves out the forces between an atom and its own copies, the nearest 4.0 Å away, so an atom that moved alone could be far faster. The root mean square of all the frequencies at Γ, with the three acoustic ones as zero, is 112 cm⁻¹."]}, "run_times": {"this_calculation": ["Our DFT code, PBE0 DFPT Γ-point phonons with their ground state (2 atoms, 6×6×6 k-mesh): 14 s on 16 vCPUs (Intel Xeon)."]}}